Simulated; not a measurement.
{"defect": "interstitial C", "place": "3.3 Å into the 4H-SiC from interface 1, the Si face, (0001), of 4H-SiC under SiO₂", "stack": "SiO₂ on the polar faces of 4H-SiC (model 3)", "series": ["interstitial C in a stack of SiO₂ on the polar faces of 4H-SiC (model 3), by its depth at interface 1, the Si face, (0001), of 4H-SiC under SiO₂"], "model": "The clean cell has 280 atoms and is 11.1 × 11.1 Å in the plane. It repeats 15 Å of 4H-SiC and 12 Å of amorphous SiO₂, with no vacuum. In the plane the 4H-SiC has r²SCAN's lattice constant (a = 3.078 Å). The film is one small, fully bonded network of about 2.2 g/cm³, which stands in for the glass. Interface 1 has 11 Si–O bonds to the film, with one C adatom on a hollow between three Si (the H3 site). Interface 2 has six C–Si and three C–O bonds to the film. The cell is one of 48 networks that were annealed by switching bonds under a model of springs, with eight H atoms on chosen sorts of site. The learned potential PET-MAD relaxed the lowest, and r²SCAN chose among eight for a low energy, a clean gap, a small field in the channel and a usual density. The cell was aged until 47 anneals and pushes with PET-MAD proposed nothing that r²SCAN put 0.01 eV lower. r²SCAN then relaxed its atoms and its period. A real interface has many local structures, and this is only one.", "method": "Plane-wave PAW DFT in our DFT code, with waves that fade out about a cutoff of 510 eV and end at 561, the one k-point (¼, ¼, ¼) and 0.01 eV of Gaussian smearing. The meta-GGA r²SCAN and the screened hybrid HSE06 each relaxed all the atoms, at a fixed lattice. The learned potential PET-MAD, which knows no charge, relaxed 70 starts near this site and proposed 27 forms. Rough neutral single points, and then the relaxed states' orbitals, suggested which charges could be stable with the Fermi level between about -0.3 and 3.3 eV on HSE06's scale below. No charge past ±4 was tried, nor past ±2 in a cell that differs from the clean one only by an O atom or an added H. r²SCAN relaxed the likeliest forms, and some that were built by rule, with the charge +4, +3, +2, +1, 0, −1 or −2. In each charge that it held, it also relaxed any new form among the lowest two that another learned potential found from those forms and 32 or more distortions. That search had two rounds, whose starts and forms are counted together, repeats included. The second had more and other distortions, and handed up to twice as many forms to r²SCAN. Where the added atom had taken a like atom's site, the atoms were numbered anew so that the interstitial comes last, if that centred the model of the images better or let a lower form at the same place count. HSE06 relaxed the lowest of them and further starts, with the charge +2, +1, 0, −1 or −2. Each charge's lowest state was then solved again, in every functional, with a free spin and a search for lower electronic states. A charge counts only if it stays at the defect. Its periodic images are removed by this study's own solution of Komsa and Pasquarello's model, with a Gaussian charge and a fitted dipole between layers of calculated permittivity, lined up at the far atoms. As a check, HSE06 relaxed each state again in a cell of twice the area, without that search. A layer's band edges are calculated apart, in the same functional on a k-mesh, and lined up by the potential at its inner atoms. They are the bulk material's, and lack a thin layer's confinement, though a monolayer's are those of the lone sheet. A crystal's have r²SCAN's shift from spin–orbit coupling, which nothing else has, and a glass's lie in the tails of its bands. No energy has vibrations or temperature.", "known_errors": "Against 10 measured levels of dangling bonds at Si and SiC under SiO₂, HSE06 was 0.58 eV off on average (28% of the gap). That failed our check, as it did no better between like cases than predicting no change. On Si its +1/0 levels were on average 0.31 eV too low (28%), and its 0/−1 levels 0.13 eV too high (12%). On SiC those of a C adatom over a second-layer C, which may not be the measured centre, were 2.01 eV too high (62%). On the hollow site, which was tried afterwards, its +1/0 level was 0.43 eV too low (13%), and its 0/−1 level 0.92 eV too high (28%). Against 46 measured levels of main-group defects in bulk crystals, placed in the middle of such stacks' channels, HSE06 gave a value for 43, and was 0.13 eV off on average (7% of the gap). That missed our marks, but beat predicting no change between like cases. Against 24 measured levels of transition metals placed likewise, HSE06 was 0.18 eV off on average (13% of the gap). That passed our check. Against 9 measured levels in insulators, which are less surely assigned, HSE06 gave a value for 7, and was 0.54 eV off on average (8% of the insulator's calculated gap), mostly too low. That missed our marks, but beat predicting no change between like cases. Against 36 measured valence offsets at insulators, HSE06 was 0.73 eV off on average (36% of their size), mostly too low. That missed our marks, but beat predicting no change between like cases. HSE06's isotropic hyperfine couplings were a median of 22% from 9 measured ones. That missed our marks, but beat predicting no change between like cases. This stack's HSE06 barrier for holes from 4H-SiC into amorphous SiO₂, at its (0001) face, is 0.30 eV (11%) under the median of 4 laboratories' measurements, which span 1.1 eV. This stack's HSE06 barrier for electrons from the valence edge of 4H-SiC into amorphous SiO₂, at its (0001) face, is 1.05 eV (18%) under one laboratory's measurement. A 4×4 k-mesh moved r²SCAN's formation energies of seven defects by up to 0.03 eV (about 1%) in a stack on Si that is 12 Å wide, and a Si vacancy's by 0.18 eV (about 5%) in one of 11 Å. The search for forms had one round unless the method says two, and it can miss a lower one, above all in a glass. After one round, a harder search put some charge over 0.1 eV lower in r²SCAN in 18 of 70 random defects, by 0.55 eV on average (19% of those formation energies) and up to 1.3. After two, a third round did so in 8 of 50 others, by 0.47 eV on average (23% of those formation energies) and up to 1.0. A state with fewer than two unpaired electrons had our DFT code's light search for lower electronic states, and its standard one lowered none of 180 such states. In 139 defects, VASP's r²SCAN levels on the same structures differed by 0.02 eV on average (0.8% of the first layer's HSE06 gap).", "notes": ["In charge −1 it lies 6.7 Å into the 4H-SiC from interface 1, the Si face, (0001), of 4H-SiC under SiO₂.", "In charge −2 it lies 6.6 Å into the 4H-SiC from interface 1, the Si face, (0001), of 4H-SiC under SiO₂."], "conventions": "Edges, levels and orbitals count from each functional's own valence edge of 4H-SiC, where that layer comes nearest to the defect. A formation energy has the Fermi level there, and exchanges atoms with graphite. A solid element has its r²SCAN structure, a dense k-mesh, and no spin unless it's Cr, Mn, Fe, Co or Ni. Atoms keep their numbers in the clean stack. The near atoms' places count from the defect's centre, with z across the layers. Each is at its periodic image nearest that, so a bond may cross the cell's edge. An IAO charge is an atom's charge in our DFT code's intrinsic atomic orbitals. A distortion includes any shift of whole layers against each other, which so small a cell can exaggerate.", "band_edges_eV": {"HSE06": {"4H-SiC": {"valence": 0.0, "conduction": 3.13}, "amorphous SiO₂": {"valence": -2.48, "conduction": 4.99}}, "HISS": {"4H-SiC": {"valence": 0.0, "conduction": 3.67}, "amorphous SiO₂": {"valence": -2.85, "conduction": 5.7}}, "TASK": {"4H-SiC": {"valence": 0.0, "conduction": 2.96}, "amorphous SiO₂": {"valence": -2.26, "conduction": 6.24}}, "r²SCAN": {"4H-SiC": {"valence": 0.0, "conduction": 2.6}, "amorphous SiO₂": {"valence": -2.04, "conduction": 4.32}}, "G₀W₀ from HSE06, in the bulk crystal, on HSE06's scale, with no like correction to the defect's levels": {"known_error": "G₀W₀'s edges aren't shown to be better than the hybrids'. It has no vertex terms or vibrations, its gap of Si is 1.41 eV, or 26% over the 1.12 measured at room temperature, and a start from r²SCAN made seven crystals' gaps 6 to 15% narrower.", "4H-SiC": {"valence": -0.68, "conduction": 3.01}}}, "lowest held charges as the Fermi level rises through the gap of 4H-SiC": {"HSE06": ["+2", "+1", "0", "−1", "−2"], "HISS": ["+2", "+1", "0", "−1", "−2"], "TASK": ["+2", "+1", "0", "−1", "−2"], "r²SCAN": ["+2", "+1", "0", "−1", "−2"]}, "charge_transition_levels": [{"charges": "+2/+1", "eV": {"HSE06": 0.6, "HISS": 0.73, "TASK": 0.41, "r²SCAN": 0.26}, "against 4H-SiC": {"in the gap": ["HSE06", "HISS", "TASK", "r²SCAN"]}, "in_HSE06": {"both_charges_can_be_the_lowest": true, "mass_weighted_distortion_angstrom_root_u": 0.9, "from the edges of 4H-SiC, eV": {"over_valence": 0.6, "under_conduction": 2.54}, "from the edges of amorphous SiO₂, eV": {"over_valence": 3.08, "under_conduction": 4.4}, "at the fixed atoms of charge +2": {"vertical_level_eV": 1.1, "relaxation_energy_eV": 0.5}, "at the fixed atoms of charge +1": {"vertical_level_eV": 0.14, "relaxation_energy_eV": 0.46}, "eV in a cell of twice the area": 0.55}}, {"charges": "+1/0", "eV": {"HSE06": 1.52, "HISS": 1.7, "TASK": 1.35, "r²SCAN": 1.15}, "against 4H-SiC": {"in the gap": ["HSE06", "HISS", "TASK", "r²SCAN"]}, "in_HSE06": {"both_charges_can_be_the_lowest": true, "mass_weighted_distortion_angstrom_root_u": 0.9, "from the edges of 4H-SiC, eV": {"over_valence": 1.52, "under_conduction": 1.61}, "from the edges of amorphous SiO₂, eV": {"over_valence": 4.0, "under_conduction": 3.47}, "at the fixed atoms of charge +1": {"vertical_level_eV": 2.02, "relaxation_energy_eV": 0.5}, "at the fixed atoms of charge 0": {"vertical_level_eV": 1.06, "relaxation_energy_eV": 0.47}, "eV in a cell of twice the area": 1.46}}, {"charges": "0/−1", "eV": {"HSE06": 2.73, "HISS": 3.17, "TASK": 2.55, "r²SCAN": 2.42}, "against 4H-SiC": {"in the gap": ["HSE06", "HISS", "TASK", "r²SCAN"]}, "in_HSE06": {"both_charges_can_be_the_lowest": true, "mass_weighted_distortion_angstrom_root_u": 8.4, "note": "The two charges differ in their bonds, so the distortion and any relaxation energy include that rebonding, which may have a barrier.", "from the edges of 4H-SiC, eV": {"over_valence": 2.73, "under_conduction": 0.4}, "from the edges of amorphous SiO₂, eV": {"over_valence": 5.21, "under_conduction": 2.26}, "at the fixed atoms of charge 0": {"vertical_level_eV": 3.11, "relaxation_energy_eV": 0.37}, "at the fixed atoms of charge −1": {"vertical_level_eV": 1.64, "relaxation_energy_eV": 1.1}, "eV in a cell of twice the area": 2.8}}, {"charges": "−1/−2", "eV": {"HSE06": 2.87, "HISS": 3.34, "TASK": 2.57, "r²SCAN": 2.53}, "against 4H-SiC": {"in the gap": ["HSE06", "HISS", "TASK", "r²SCAN"]}, "in_HSE06": {"both_charges_can_be_the_lowest": true, "mass_weighted_distortion_angstrom_root_u": 3.4, "note": "The two charges differ in their bonds, so the distortion and any relaxation energy include that rebonding, which may have a barrier.", "from the edges of 4H-SiC, eV": {"over_valence": 2.87, "under_conduction": 0.26}, "from the edges of amorphous SiO₂, eV": {"over_valence": 5.35, "under_conduction": 2.12}, "at the fixed atoms of charge −1": {"vertical_level_eV": 3.82, "relaxation_energy_eV": 0.95}, "at the fixed atoms of charge −2": {"vertical_level_eV": 2.35, "relaxation_energy_eV": 0.52}, "eV in a cell of twice the area": 2.72}}], "U = E(q+1) + E(q−1) − 2E(q), in eV, by q": {"+1": {"HSE06": 0.93, "HISS": 0.97, "TASK": 0.93, "r²SCAN": 0.89}, "0": {"HSE06": 1.21, "HISS": 1.47, "TASK": 1.2, "r²SCAN": 1.27}, "−1": {"HSE06": 0.14, "HISS": 0.17, "TASK": 0.02, "r²SCAN": 0.11}}, "charge_states": [{"charge": "+2", "formation_energy_eV": {"HSE06": 3.88, "HISS": 3.56, "r²SCAN": 4.42}, "in_HSE06": {"net_spin_moment_mu_B": 0, "atoms": [{"atom": "C281", "bonds_angstrom": {"C127": 1.252, "Si140": 1.878, "Si139": 1.898}, "bond_angles_degrees": [107.5, 115.0, 136.1], "iao_charge": -0.29}, {"atom": "C127", "bonds_angstrom": {"C281": 1.252, "Si112": 1.84, "Si143": 1.943}, "bond_angles_degrees": [100.8, 127.4, 131.7], "iao_charge": -0.28, "iao_charge_in_the_clean_stack": -1.06}, {"atom": "Si139", "bonds_angstrom": {"C122": 1.859, "C125": 1.87, "C281": 1.898, "C154": 1.916}, "bond_angles_degrees": [93.4, 95.2, 109.5, 113.9, 119.8, 120.5], "iao_charge": 1.09, "iao_charge_in_the_clean_stack": 1.04}, {"atom": "Si140", "bonds_angstrom": {"C123": 1.845, "C128": 1.876, "C281": 1.878, "C155": 1.895}, "bond_angles_degrees": [94.8, 96.4, 110.1, 110.7, 118.8, 121.3], "iao_charge": 1.09, "iao_charge_in_the_clean_stack": 1.05}], "new_bonds_angstrom": {"C127–C281": 1.25, "Si139–C281": 1.9, "Si140–C281": 1.88}, "broken_bonds_angstrom": {"C127–Si139": 2.57, "C127–Si140": 2.66}, "largest_move_of_a_host_atom_angstrom": {"within 5 Å": 0.55, "beyond": 0.22}, "localised_orbitals": [{"eV": 0.98, "spin": "both", "filling": 0.0, "share_on_the_near_atoms": 0.79, "largest_shares": {"C127": 0.41, "C281": 0.11}}, {"eV": 1.37, "spin": "both", "filling": 0.0, "share_on_the_near_atoms": 0.8, "largest_shares": {"C281": 0.4, "C127": 0.12, "Si143": 0.07}}], "included_correction_for_periodic_images_eV": 0.33, "near_atoms_angstrom": {"C281": [0.02, 0.02, -0.01], "C127": [0.82, 0.19, -0.96], "Si139": [-0.01, -1.84, 0.37], "Si140": [-1.05, 1.51, 0.41], "Si143": [2.43, 0.68, 0.01], "C122": [-1.66, -2.1, -0.46], "C123": [-2.54, 0.88, -0.47], "C154": [0.09, -1.63, 2.27], "C155": [-0.88, 1.36, 2.29], "C158": [2.12, 0.61, 1.78], "Si112": [0.59, 0.14, -2.78], "Si137": [-2.96, -0.86, 0.13], "C128": [-0.4, 3.05, -0.44], "C125": [1.3, -2.82, -0.53], "Si168": [-1.34, -0.46, 2.83], "Si173": [0.94, 1.79, 2.59], "Si170": [1.97, -1.08, 2.6]}}, "change of HSE06's formation energy in a cell of twice the area, eV": 0.06, "higher_forms_without_the_electronic_search": {"HSE06": [{"eV_higher": 0.13, "net_spin_moment_mu_B": 0, "new_bonds_angstrom": {"Si83–C281": 1.9, "C98–C281": 1.26, "Si114–C281": 1.9}, "broken_bonds_angstrom": {"Si83–C98": 2.67, "C98–Si114": 2.6}}], "r²SCAN": [{"eV_higher": 0.15, "net_spin_moment_mu_B": 0, "new_bonds_angstrom": {"Si83–C281": 1.88, "C98–C281": 1.26, "Si114–C281": 1.89}, "broken_bonds_angstrom": {"Si83–C98": 2.67, "C98–Si114": 2.59}}, {"eV_higher": 0.24, "net_spin_moment_mu_B": 0, "new_bonds_angstrom": {"Si83–C281": 1.89, "C98–C281": 1.26, "Si115–C281": 1.89}, "broken_bonds_angstrom": {"Si83–C98": 2.64, "C98–Si115": 2.61}}, {"eV_higher": 0.29, "net_spin_moment_mu_B": 0, "new_bonds_angstrom": {"Si83–C281": 1.91, "C98–C281": 1.26, "Si112–C281": 1.89}, "broken_bonds_angstrom": {"Si83–C98": 2.6, "C98–Si112": 2.64}}, {"eV_higher": 1.67, "net_spin_moment_mu_B": 0, "new_bonds_angstrom": {"C97–C281": 1.39, "C98–C281": 1.4, "Si114–Si115": 2.61, "Si114–C281": 1.74}, "broken_bonds_angstrom": {"C97–Si114": 2.87, "C98–Si115": 2.57}}]}}, {"charge": "+1", "formation_energy_eV": {"HSE06": 4.47, "HISS": 4.3, "r²SCAN": 4.68}, "in_HSE06": {"net_spin_moment_mu_B": 1, "atoms": [{"atom": "C281", "bonds_angstrom": {"C127": 1.306, "Si139": 1.835, "Si140": 1.84}, "bond_angles_degrees": [110.9, 111.9, 135.7], "iao_charge": -0.34}, {"atom": "C127", "bonds_angstrom": {"C281": 1.306, "Si112": 1.773, "Si143": 1.866}, "bond_angles_degrees": [100.1, 129.8, 130.0], "iao_charge": -0.56, "iao_charge_in_the_clean_stack": -1.06}, {"atom": "Si139", "bonds_angstrom": {"C281": 1.835, "C122": 1.879, "C125": 1.887, "C154": 1.931}, "bond_angles_degrees": [94.9, 97.7, 107.5, 114.5, 119.1, 120.2], "iao_charge": 1.06, "iao_charge_in_the_clean_stack": 1.04}, {"atom": "Si140", "bonds_angstrom": {"C281": 1.84, "C123": 1.856, "C128": 1.892, "C155": 1.916}, "bond_angles_degrees": [97.1, 97.7, 108.8, 112.1, 117.5, 120.7], "iao_charge": 1.06, "iao_charge_in_the_clean_stack": 1.05}], "new_bonds_angstrom": {"C127–C281": 1.31, "Si139–C281": 1.84, "Si140–C281": 1.84}, "broken_bonds_angstrom": {"C127–Si139": 2.6, "C127–Si140": 2.62}, "largest_move_of_a_host_atom_angstrom": {"within 5 Å": 0.6, "beyond": 0.24}, "hirshfeld_spins": {"C127": 0.45, "C281": 0.09}, "hyperfine_couplings_MHz": [{"atom": "C127", "isotope": "C-13", "isotropic": 44.2, "principal_values": [-16.6, -12.1, 161.2]}, {"atom": "Si140", "isotope": "Si-29", "isotropic": -95.3, "principal_values": [-115.6, -85.6, -84.9]}, {"atom": "Si139", "isotope": "Si-29", "isotropic": -95.6, "principal_values": [-114.6, -86.6, -85.8]}, {"atom": "C281", "isotope": "C-13", "isotropic": -23.3, "principal_values": [-38.0, -27.3, -4.5]}], "localised_orbitals": [{"eV": 0.27, "spin": "up", "filling": 1.0, "share_on_the_near_atoms": 0.74, "largest_shares": {"C127": 0.4, "C281": 0.11}}, {"eV": 1.89, "spin": "up", "filling": 0.0, "share_on_the_near_atoms": 0.81, "largest_shares": {"C281": 0.41, "C127": 0.11}}, {"eV": 1.95, "spin": "down", "filling": 0.0, "share_on_the_near_atoms": 0.8, "largest_shares": {"C281": 0.4, "C127": 0.12, "Si143": 0.07}}, {"eV": 2.41, "spin": "down", "filling": 0.0, "share_on_the_near_atoms": 0.68, "largest_shares": {"C127": 0.4, "C281": 0.07}}], "included_correction_for_periodic_images_eV": 0.08, "near_atoms_angstrom": {"C281": [0.04, 0.0, 0.0], "C127": [0.86, 0.25, -0.99], "Si140": [-1.02, 1.46, 0.4], "Si139": [0.0, -1.79, 0.38], "Si143": [2.4, 0.67, -0.03], "C122": [-1.65, -2.1, -0.46], "C123": [-2.55, 0.88, -0.48], "Si112": [0.59, 0.16, -2.74], "C155": [-0.88, 1.36, 2.31], "C158": [2.12, 0.6, 1.76], "C154": [0.1, -1.64, 2.31], "Si137": [-2.95, -0.86, 0.13], "C128": [-0.39, 3.04, -0.44], "C125": [1.3, -2.81, -0.52], "Si168": [-1.33, -0.46, 2.84], "Si173": [0.94, 1.78, 2.58], "Si170": [1.96, -1.08, 2.59]}}, "change of HSE06's formation energy in a cell of twice the area, eV": 0.01, "higher_forms_without_the_electronic_search": {"HSE06": [{"eV_higher": 0.39, "net_spin_moment_mu_B": 1, "new_bonds_angstrom": {"Si83–C281": 1.83, "C98–C281": 1.31, "Si114–C281": 1.84}, "broken_bonds_angstrom": {"Si83–C98": 2.66, "C98–Si114": 2.58}}], "r²SCAN": [{"eV_higher": 0.41, "net_spin_moment_mu_B": 1, "new_bonds_angstrom": {"Si83–C281": 1.82, "C98–C281": 1.31, "Si114–C281": 1.83}, "broken_bonds_angstrom": {"Si83–C98": 2.67, "C98–Si114": 2.57}}, {"eV_higher": 0.45, "net_spin_moment_mu_B": 1, "new_bonds_angstrom": {"Si82–C281": 1.82, "C97–C281": 1.31, "Si114–C281": 1.83}, "broken_bonds_angstrom": {"Si82–C97": 2.65, "C97–Si114": 2.57}}, {"eV_higher": 0.52, "net_spin_moment_mu_B": 1, "new_bonds_angstrom": {"C98–C281": 1.31, "Si112–C281": 1.83, "Si114–C281": 1.83}, "broken_bonds_angstrom": {"C98–Si112": 2.64, "C98–Si114": 2.57}}, {"eV_higher": 1.56, "net_spin_moment_mu_B": 1, "new_bonds_angstrom": {"C94–C281": 1.54, "C98–C281": 1.46, "Si112–C281": 1.68}, "broken_bonds_angstrom": {"C98–Si112": 2.8}}, {"eV_higher": 2.03, "net_spin_moment_mu_B": 1, "new_bonds_angstrom": {"C97–C281": 1.46, "C98–C281": 1.53, "Si114–C281": 1.68}, "broken_bonds_angstrom": {"C97–Si114": 2.78}}]}}, {"charge": "0", "formation_energy_eV": {"HSE06": 6.0, "HISS": 6.0, "r²SCAN": 5.83}, "in_HSE06": {"net_spin_moment_mu_B": 2, "atoms": [{"atom": "C281", "bonds_angstrom": {"C127": 1.364, "Si140": 1.778, "Si139": 1.783}, "bond_angles_degrees": [109.6, 112.6, 136.9], "iao_charge": -0.63}, {"atom": "C127", "bonds_angstrom": {"C281": 1.364, "Si112": 1.755, "Si143": 1.786}, "bond_angles_degrees": [104.6, 123.2, 132.2], "iao_charge": -0.62, "iao_charge_in_the_clean_stack": -1.06}, {"atom": "Si139", "bonds_angstrom": {"C281": 1.783, "C122": 1.877, "C125": 1.906, "C154": 1.955}, "bond_angles_degrees": [97.7, 98.2, 107.1, 116.3, 116.4, 119.9], "iao_charge": 1.07, "iao_charge_in_the_clean_stack": 1.04}, {"atom": "Si140", "bonds_angstrom": {"C281": 1.778, "C123": 1.863, "C128": 1.911, "C155": 1.935}, "bond_angles_degrees": [98.7, 99.1, 108.2, 113.7, 115.5, 120.0], "iao_charge": 1.07, "iao_charge_in_the_clean_stack": 1.05}], "new_bonds_angstrom": {"C127–C281": 1.36, "Si139–C281": 1.78, "Si140–C281": 1.78}, "broken_bonds_angstrom": {"C127–Si139": 2.58, "C127–Si140": 2.62}, "largest_move_of_a_host_atom_angstrom": {"within 5 Å": 0.63, "beyond": 0.25}, "hirshfeld_spins": {"C281": 0.54, "C127": 0.54, "Si112": 0.11, "Si143": 0.1}, "hyperfine_couplings_MHz": [{"atom": "C281", "isotope": "C-13", "isotropic": 19.6, "principal_values": [-13.9, -2.3, 75.0]}, {"atom": "Si143", "isotope": "Si-29", "isotropic": -55.9, "principal_values": [-64.6, -51.8, -51.2]}, {"atom": "C127", "isotope": "C-13", "isotropic": 10.7, "principal_values": [-20.6, -9.0, 61.9]}, {"atom": "Si112", "isotope": "Si-29", "isotropic": -41.1, "principal_values": [-49.3, -37.5, -36.4]}], "localised_orbitals": [{"eV": 0.91, "spin": "up", "filling": 1.0, "share_on_the_near_atoms": 0.74, "largest_shares": {"C127": 0.42, "C281": 0.1}}, {"eV": 1.23, "spin": "up", "filling": 1.0, "share_on_the_near_atoms": 0.82, "largest_shares": {"C281": 0.43, "C127": 0.11}}, {"eV": 3.06, "spin": "down", "filling": 0.0, "share_on_the_near_atoms": 0.63, "largest_shares": {"C127": 0.37, "C281": 0.06, "Si112": 0.06}}, {"eV": 3.43, "spin": "down", "filling": 0.0, "share_on_the_near_atoms": 0.65, "largest_shares": {"C281": 0.29, "C127": 0.05}}], "included_correction_for_periodic_images_eV": 0.0, "near_atoms_angstrom": {"C281": [0.0, 0.0, 0.0], "C127": [0.93, 0.26, -0.96], "Si140": [-1.01, 1.42, 0.38], "Si139": [-0.03, -1.75, 0.35], "Si143": [2.41, 0.68, -0.06], "Si112": [0.59, 0.15, -2.68], "C122": [-1.67, -2.14, -0.46], "C123": [-2.58, 0.9, -0.47], "C155": [-0.89, 1.36, 2.31], "C154": [0.09, -1.64, 2.3], "C158": [2.15, 0.61, 1.75], "Si137": [-2.93, -0.86, 0.12], "C128": [-0.39, 3.03, -0.44], "C125": [1.29, -2.81, -0.53], "Si168": [-1.32, -0.46, 2.82], "Si173": [0.94, 1.77, 2.55], "Si170": [1.96, -1.07, 2.57]}}, "change of HSE06's formation energy in a cell of twice the area, eV": -0.06, "higher_forms_without_the_electronic_search": {"r²SCAN": [{"eV_higher": 0.38, "net_spin_moment_mu_B": 0, "new_bonds_angstrom": {"C127–C281": 1.34, "Si139–C281": 1.79, "Si140–C281": 1.79}, "broken_bonds_angstrom": {"C127–Si139": 2.61, "C127–Si140": 2.6}}, {"eV_higher": 0.52, "net_spin_moment_mu_B": 2, "new_bonds_angstrom": {"Si82–C281": 1.77, "C97–C281": 1.37, "Si114–C281": 1.78}, "broken_bonds_angstrom": {"Si82–C97": 2.69, "C97–Si114": 2.54}}, {"eV_higher": 0.73, "net_spin_moment_mu_B": 0, "new_bonds_angstrom": {"Si83–C281": 1.83, "C98–Si143": 2.04, "C98–C281": 1.36, "Si114–C281": 1.83}, "broken_bonds_angstrom": {"Si83–C98": 2.89, "C98–Si114": 2.46}}, {"eV_higher": 0.78, "net_spin_moment_mu_B": 0, "new_bonds_angstrom": {"Si82–C281": 1.82, "C97–Si142": 2.05, "C97–C281": 1.36, "Si114–C281": 1.82}, "broken_bonds_angstrom": {"Si82–C97": 2.87, "C97–Si114": 2.47}}, {"eV_higher": 0.92, "net_spin_moment_mu_B": 0, "new_bonds_angstrom": {"C98–C281": 1.37, "Si112–C281": 1.83, "Si114–C281": 1.83, "Si143–C281": 2.06}, "broken_bonds_angstrom": {"C98–Si112": 2.55, "C98–Si114": 2.5}}, {"eV_higher": 0.99, "net_spin_moment_mu_B": 0, "new_bonds_angstrom": {"C98–C281": 1.37, "Si112–C281": 1.72, "Si114–C281": 1.89}, "broken_bonds_angstrom": {"C98–Si112": 2.86}}, {"eV_higher": 1.07, "net_spin_moment_mu_B": 0, "new_bonds_angstrom": {"Si83–C281": 1.84, "C98–C281": 1.37, "Si112–C281": 1.9, "Si114–C281": 1.85}, "broken_bonds_angstrom": {"Si83–C98": 2.67, "C98–Si114": 2.61}}, {"eV_higher": 1.13, "net_spin_moment_mu_B": 0, "new_bonds_angstrom": {"Si82–C281": 1.88, "C97–C281": 1.38, "Si114–C281": 1.71}, "broken_bonds_angstrom": {"C97–Si114": 2.84}}]}}, {"charge": "−1", "formation_energy_eV": {"HSE06": 8.73, "HISS": 9.17, "r²SCAN": 8.24}, "in_HSE06": {"net_spin_moment_mu_B": 1, "atoms": [{"atom": "C281", "bonds_angstrom": {"C98": 1.425, "Si83": 1.77, "Si114": 1.785}, "bond_angles_degrees": [100.5, 127.6, 131.9], "iao_charge": -0.66}, {"atom": "Si83", "bonds_angstrom": {"C281": 1.77, "C71": 1.873, "C65": 1.876, "C68": 1.896}, "bond_angles_degrees": [100.3, 101.0, 111.7, 112.1, 114.6, 116.4], "iao_charge": 1.07, "iao_charge_in_the_clean_stack": 1.06}, {"atom": "C98", "bonds_angstrom": {"C281": 1.425, "Si112": 1.774, "Si115": 1.784, "Si143": 2.026}, "bond_angles_degrees": [93.1, 93.4, 102.4, 105.8, 129.6, 137.0], "iao_charge": -0.91, "iao_charge_in_the_clean_stack": -1.06}, {"atom": "Si114", "bonds_angstrom": {"C281": 1.785, "C100": 1.856, "C129": 1.861, "C97": 1.864}, "bond_angles_degrees": [101.3, 101.8, 110.3, 110.5, 113.4, 119.0], "iao_charge": 1.09, "iao_charge_in_the_clean_stack": 1.06}], "new_bonds_angstrom": {"Si83–C281": 1.77, "C98–Si143": 2.03, "C98–C281": 1.43, "Si114–C281": 1.79}, "broken_bonds_angstrom": {"Si83–C98": 2.87, "C98–Si114": 2.48}, "largest_move_of_a_host_atom_angstrom": {"within 5 Å": 0.89, "beyond": 0.14}, "hirshfeld_spins": {"C281": 0.45, "C98": 0.11}, "hyperfine_couplings_MHz": [{"atom": "C281", "isotope": "C-13", "isotropic": 53.2, "principal_values": [-5.2, -4.1, 168.9]}, {"atom": "Si112", "isotope": "Si-29", "isotropic": -112.4, "principal_values": [-128.8, -104.6, -103.8]}, {"atom": "Si115", "isotope": "Si-29", "isotropic": -98.3, "principal_values": [-112.5, -91.6, -90.8]}, {"atom": "Si83", "isotope": "Si-29", "isotropic": 36.4, "principal_values": [35.4, 35.7, 38.1]}], "localised_orbitals": [{"eV": 1.54, "spin": "up", "filling": 1.0, "share_on_the_near_atoms": 0.68, "largest_shares": {"C98": 0.33, "C281": 0.07, "Si143": 0.06}}, {"eV": 1.61, "spin": "down", "filling": 1.0, "share_on_the_near_atoms": 0.68, "largest_shares": {"C98": 0.33, "C281": 0.08, "Si143": 0.06}}, {"eV": 1.77, "spin": "up", "filling": 1.0, "share_on_the_near_atoms": 0.8, "largest_shares": {"C281": 0.41, "C98": 0.13}}], "included_correction_for_periodic_images_eV": 0.06, "near_atoms_angstrom": {"C127": [0.3, 0.1, -0.39], "Si139": [0.04, -1.59, 0.22], "Si140": [-0.87, 1.35, 0.24], "Si143": [2.15, 0.65, -0.3], "Si112": [0.25, 0.18, -2.25], "C155": [-0.84, 1.34, 2.18], "C154": [0.1, -1.58, 2.18], "C122": [-1.65, -2.09, -0.47], "C123": [-2.55, 0.89, -0.48], "C158": [2.17, 0.63, 1.67], "Si137": [-2.94, -0.85, 0.11], "Si168": [-1.3, -0.44, 2.75], "C98": [1.87, 0.9, -2.29], "C128": [-0.39, 3.07, -0.45], "C125": [1.3, -2.8, -0.54], "Si173": [0.97, 1.76, 2.51], "Si170": [1.96, -1.02, 2.51], "C129": [3.53, -0.66, -0.66], "C281": [2.54, 0.29, -3.38], "Si115": [2.56, 2.55, -2.28], "Si114": [3.67, -0.79, -2.51], "C97": [3.08, -2.46, -3.09], "Si83": [2.26, 0.55, -5.11], "C68": [0.93, 1.83, -5.56], "C65": [1.77, -1.17, -5.66], "C100": [5.32, -0.16, -3.08], "C71": [3.96, 1.1, -5.65]}}, "change of HSE06's formation energy in a cell of twice the area, eV": 0.01, "higher_forms_without_the_electronic_search": {"r²SCAN": [{"eV_higher": 0.11, "net_spin_moment_mu_B": 1, "new_bonds_angstrom": {"Si82–C281": 1.76, "C97–Si142": 2.03, "C97–C281": 1.43, "Si114–C281": 1.78}, "broken_bonds_angstrom": {"Si82–C97": 2.87, "C97–Si114": 2.47}}, {"eV_higher": 0.29, "net_spin_moment_mu_B": 1, "new_bonds_angstrom": {"Si83–C281": 1.81, "C98–Si143": 2.0, "C98–C281": 1.42, "Si112–C281": 1.91, "Si114–C281": 1.83}, "broken_bonds_angstrom": {"Si83–C98": 2.88, "C98–Si114": 2.36}}, {"eV_higher": 1.46, "net_spin_moment_mu_B": 1, "new_bonds_angstrom": {"C94–C281": 1.67, "C98–C281": 1.57, "Si107–Si112": 2.59, "Si112–C281": 1.72, "Si114–C281": 2.12}, "broken_bonds_angstrom": {"C98–Si112": 2.71}}, {"eV_higher": 1.78, "net_spin_moment_mu_B": 1, "new_bonds_angstrom": {"Si82–C281": 2.1, "Si83–C281": 2.21, "C97–C281": 1.57, "C98–C281": 1.67, "Si114–Si115": 2.6, "Si114–C281": 1.71}, "broken_bonds_angstrom": {"C97–Si114": 2.68}}]}}, {"charge": "−2", "formation_energy_eV": {"HSE06": 11.61, "HISS": 12.51, "r²SCAN": 10.77}, "in_HSE06": {"net_spin_moment_mu_B": 0, "atoms": [{"atom": "C281", "bonds_angstrom": {"C98": 1.471, "Si83": 1.771, "Si114": 1.804, "Si115": 1.865}, "bond_angles_degrees": [68.9, 91.0, 116.4, 119.8, 120.5, 126.1], "iao_charge": -0.9}, {"atom": "Si83", "bonds_angstrom": {"C281": 1.771, "C71": 1.878, "C68": 1.902, "C65": 1.905}, "bond_angles_degrees": [96.6, 107.7, 112.5, 112.7, 113.2, 114.1], "iao_charge": 1.07, "iao_charge_in_the_clean_stack": 1.06}, {"atom": "C98", "bonds_angstrom": {"C281": 1.471, "Si112": 1.694, "Si143": 1.913, "Si115": 1.914}, "bond_angles_degrees": [65.3, 92.2, 101.7, 126.3, 126.7, 141.5], "iao_charge": -0.99, "iao_charge_in_the_clean_stack": -1.06}, {"atom": "Si114", "bonds_angstrom": {"C281": 1.804, "C129": 1.866, "C100": 1.869, "C97": 1.901}, "bond_angles_degrees": [99.3, 106.3, 109.7, 112.2, 114.5, 115.0], "iao_charge": 1.11, "iao_charge_in_the_clean_stack": 1.06}], "new_bonds_angstrom": {"Si83–C281": 1.77, "C98–Si143": 1.91, "C98–C281": 1.47, "Si114–C281": 1.8, "Si115–C281": 1.86}, "broken_bonds_angstrom": {"Si83–C98": 2.89, "C98–Si114": 2.35}, "largest_move_of_a_host_atom_angstrom": {"within 5 Å": 1.01, "beyond": 0.12}, "localised_orbitals": [{"eV": 1.87, "spin": "both", "filling": 1.0, "share_on_the_near_atoms": 0.68, "largest_shares": {"C98": 0.25, "C281": 0.13, "Si112": 0.06, "C130": 0.06}}, {"eV": 2.47, "spin": "both", "filling": 1.0, "share_on_the_near_atoms": 0.74, "largest_shares": {"C98": 0.31, "C281": 0.13, "Si115": 0.06}}], "included_correction_for_periodic_images_eV": 0.29, "near_atoms_angstrom": {"C127": [0.22, 0.06, -0.35], "Si140": [-0.9, 1.34, 0.25], "Si139": [0.02, -1.63, 0.23], "Si143": [2.09, 0.63, -0.33], "Si112": [0.12, 0.05, -2.23], "C155": [-0.85, 1.33, 2.2], "C154": [0.09, -1.61, 2.2], "C122": [-1.67, -2.12, -0.46], "C123": [-2.57, 0.88, -0.48], "C158": [2.15, 0.62, 1.67], "C98": [1.69, 0.7, -2.19], "Si137": [-2.95, -0.86, 0.11], "Si168": [-1.3, -0.45, 2.75], "C128": [-0.39, 3.04, -0.45], "C125": [1.3, -2.81, -0.54], "Si173": [0.97, 1.75, 2.5], "Si170": [1.95, -1.03, 2.5], "C129": [3.54, -0.63, -0.65], "Si115": [2.64, 2.34, -2.41], "C281": [2.66, 0.7, -3.3], "Si114": [3.61, -0.62, -2.51], "C97": [3.05, -2.34, -3.08], "Si83": [2.28, 0.63, -5.02], "C68": [0.91, 1.84, -5.57], "C65": [1.77, -1.12, -5.6], "C100": [5.32, -0.14, -3.08], "C71": [3.98, 1.12, -5.64]}}, "change of HSE06's formation energy in a cell of twice the area, eV": -0.14, "higher_forms_without_the_electronic_search": {"r²SCAN": [{"eV_higher": 0.1, "net_spin_moment_mu_B": 0, "new_bonds_angstrom": {"Si82–C281": 1.77, "C97–Si142": 1.92, "C97–C281": 1.47, "Si111–C281": 1.87, "Si114–C281": 1.8}, "broken_bonds_angstrom": {"Si82–C97": 2.89, "C97–Si114": 2.35}}, {"eV_higher": 0.16, "net_spin_moment_mu_B": 0, "new_bonds_angstrom": {"Si83–C281": 1.77, "C98–Si143": 1.93, "C98–C281": 1.48, "Si112–C281": 1.89, "Si114–C281": 1.8}, "broken_bonds_angstrom": {"Si83–C98": 2.9, "C98–Si114": 2.38}}, {"eV_higher": 1.68, "net_spin_moment_mu_B": 0, "new_bonds_angstrom": {"C94–C281": 1.63, "C98–C281": 1.57, "Si107–Si112": 2.38, "Si112–C281": 1.74}, "broken_bonds_angstrom": {"C98–Si112": 2.77}}, {"eV_higher": 2.02, "net_spin_moment_mu_B": 0, "new_bonds_angstrom": {"Si82–C281": 2.12, "C97–C281": 1.58, "C98–C281": 1.63, "Si114–Si115": 2.4, "Si114–C281": 1.73}, "broken_bonds_angstrom": {"C97–Si114": 2.73}}]}}], "to_add_to_HSE06's_formation_energies_eV": {"with C from 4H-SiC that is in equilibrium with the element Si": 0.55}, "charges_tried_and_not_held": {"r²SCAN": {"+4": "a hole lay in the stack's own filled states, wholly or in part", "+3": "a hole lay in the stack's own filled states, wholly or in part"}}, "agreement_of_the_functionals": {"formation_energies_of_one_sign": "5 of 5"}, "run_times": ["r²SCAN relaxation in our DFT code, 52 runs (280 to 281 atoms): 40 to 744 s each on 16 vCPUs (AMD EPYC, AMD EPYC 9755, Intel Xeon, Intel Xeon 6975P-C).", "search of the defect's forms with the learned potential PET-MAD, 2 runs (281 atoms): 556 to 584 s each on 16 vCPUs (AMD EPYC).", "r²SCAN single point with a search for lower states in our DFT code, 7 runs (280 to 281 atoms): 90 to 760 s each on 16 vCPUs (AMD EPYC, AMD EPYC 9755, Intel Xeon).", "r²SCAN rough single points on the proposed forms in our DFT code, 8 runs (281 atoms): 39 to 191 s each on 16 vCPUs (AMD EPYC, Intel Xeon).", "relaxations with a learned potential, and not DFT, 10 runs (281 atoms): 7 to 21 s each on one shared H100.", "HSE06 relaxation in our DFT code, 8 runs (280 to 281 atoms): 263 to 2,770 s each on 16 vCPUs (AMD EPYC, Intel Xeon, Intel Xeon 6975P-C).", "HSE06 single point with a search for lower states in our DFT code (280 atoms): 31 s on one H200.", "HSE06 single point with a search for lower states in our DFT code, 8 runs (281 atoms): 450 to 1,695 s each on 32 vCPUs (AMD EPYC, Intel Xeon).", "r²SCAN relaxation in our DFT code, 2 runs (280 to 281 atoms): 11 to 15 s each on one H100.", "r²SCAN single point with a search for lower states in our DFT code, 3 runs (281 atoms): 12 to 23 s each on one H100.", "HSE06 relaxation in our DFT code, 6 runs (281 to 561 atoms): 15 to 78 s each on one H100.", "HSE06 single point with a search for lower states in our DFT code, 8 runs (281 atoms): 31 to 72 s each on one H100.", "HISS single point with a search for lower states in our DFT code, 3 runs (281 atoms): 50 to 87 s each on one H100.", "HISS single point with a search for lower states in our DFT code (280 atoms): 70 s on one H200.", "HISS single point with a search for lower states in our DFT code, 2 runs (281 atoms): 625 to 1,415 s each on 32 vCPUs (AMD EPYC, Intel Xeon).", "TASK single point with a search for lower states in our DFT code, 3 runs (281 atoms): 13 to 22 s each on one H100.", "TASK single point with a search for lower states in our DFT code, 3 runs (280 to 281 atoms): 89 to 350 s each on 16 vCPUs (AMD EPYC, Intel Xeon).", "HSE06 relaxation in our DFT code (560 atoms): 70 s on one H200."]}